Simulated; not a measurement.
{"formula": "Zn(IO3)2", "space_group": "P2_1", "property": "piezoelectric response", "method": {"name": "r²SCAN, from the Berry phases and stresses of strained cells, the Born charges and the vibrations at Γ, at 0 K", "program": "dft", "known_error": "In our tests of r²SCAN on three crystals like wurtzite, d₃₃ was 2 to 20% from the measured one, and a soft crystal's coefficients, or those whose electrons' and atoms' parts largely cancel, can be much further off."}, "notes": ["The coefficients are the independent ones of one domain, in Voigt's notation, with x along a and y in the plane of a and b. e is for a held strain, and d for a free crystal. Both change sign in the inverted crystal.", "The values leave out spin–orbit coupling.", "The remaining notes are on the crystal's structure and ground state.", "The gap in r²SCAN is typically 20 to 30% too narrow, by our tests."], "structure": {"cell": {"a": 5.493, "b": 5.176, "c": 9.42, "beta": 90.47}, "sites": [["Zn", "2a", 0.2312, 0, 0.2449], ["I", "2a", 0.2629, 0.433, 0.5669], ["I", "2a", 0.2698, 0.9139, 0.8995], ["O", "2a", 0.0129, 0.769, 0.3751], ["O", "2a", 0.0929, 0.7167, 0.776], ["O", "2a", 0.1507, 0.7902, 0.066], ["O", "2a", 0.338, 0.2219, 0.419], ["O", "2a", 0.4465, 0.2318, 0.1036], ["O", "2a", 0.4704, 0.2828, 0.6948]], "relaxed_in": "r²SCAN", "starting_structure": "a calculated one from the Materials Project"}, "values": {"largest_longitudinal_e_C_per_m2": 1.32, "largest_longitudinal_d_pC_per_N": 43.7, "largest_shear_d_pC_per_N": 40.8, "size_of_hydrostatic_d_pC_per_N": 37.4, "largest_longitudinal_g_mV_m_per_N": 436, "largest_thickness_coupling_k2_percent": 40.0, "largest_shear_thickness_coupling_k2_percent": 27.6, "largest_clamped_film_e31f_C_per_m2": 0.35, "largest_harvesting_figure_GPa": 1.3, "e_C_per_m2": {"e14": -0.08, "e16": -0.73, "e21": -0.73, "e22": -1.06, "e23": -0.88, "e25": -0.07, "e34": -0.87, "e36": 0.04}, "d_pC_per_N": {"d14": -2.1, "d16": -40.7, "d21": 1.6, "d22": -43.7, "d23": 4.7, "d25": -3.9, "d34": -34.1, "d36": 3.5}, "elastic_constants_GPa": {"C11": 95.9, "C12": 24.2, "C13": 38.3, "C22": 28.6, "C23": 31.8, "C33": 94.6, "C44": 25.7, "C55": 26.3, "C66": 17.9, "C15": 0.6, "C25": -0.8, "C35": -1.6, "C46": 0.6}}, "ground_state": {"method": "r²SCAN", "program": "dft", "energy_above_hull_meV_per_atom": 0, "magnetic_order": "none"}, "notes_on_the_results": {"notes": ["The longitudinal e is largest in size along (x, y, z) = (0.15, 0.75, 0.65), at −1.32 C/m². Of that, −0.02 comes from the electrons with the atoms held, and −1.30 from the atoms' shifts.", "A plate's most nearly longitudinal thickness vibration has a coupling k² of up to 40.0%, with the plate's normal along b. Along it, the static permittivity with the cell held is 6.7, and the stiffness against stretching is 29 GPa. A shear thickness vibration's k² is up to 27.6%, with the normal along (x, y, z) = (0.64, 0.00, 0.77). Its motion is along (x, y, z) = (0.00, 1.00, 0.00), with an e of 0.83 C/m² in size and a stiffness at zero field of 23.1 GPa. The static permittivity along that normal is 8.9.", "In a film that its substrate holds in the plane, the transverse coefficient e₃₁,f, which is the charge on its faces for a stretch in the plane, is up to 0.35 C/m² in size, with the film's normal along b. With that normal, e₃₁,f is +0.35 C/m² for a stretch along (x, y, z) = (−0.49, 0.00, 0.87), against +0.11 for one across that. Of the +0.35, −0.13 comes from the electrons with the atoms held, and +0.48 from the atoms' shifts. The harvesting figure e₃₁,f²/ε is up to 1.3 GPa, with the normal along b, where the film's relative permittivity is 11.1.", "In size, the largest longitudinal d is 43.7 pC/N, along b. The largest voltage coefficient g of a plate with electrodes on its faces, which is d over the free crystal's permittivity, both along its normal, is 436 mV m/N, along b. The largest shear coefficient of any cut is 40.8 pC/N in size, with the field along a, and the shear in a plane that contains the field. The hydrostatic coefficient, which is the polarisation that an equal pressure on all sides gives, is 37.4 pC/N in size. For a field along the polar axis, in whichever sense gives the larger result, the least of the three principal strain coefficients is −5.6 pC/N."]}, "run_times": {"this_property": ["r²SCAN DFPT Γ-point phonons, permittivity and Born charges with their ground state (18 atoms, 36 k-points, further k-points of its own for the field's response): 57 s on 16 vCPUs (AMD EPYC).", "r²SCAN single point with Berry-phase polarisation, 5 runs (18 atoms, 75 k-points): 23 to 28 s each on 4 vCPUs (AMD EPYC), summing to 2.1 min.", "r²SCAN single point with Berry-phase polarisation, 4 runs (18 atoms, 75 k-points): 11 to 13 s each on 16 vCPUs (AMD EPYC), summing to 48 s.", "Together these used 36 vCPU-minutes."]}}